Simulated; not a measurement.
{"formula": "Rb2TcBr6", "space_group": "Fm-3m", "property": "refractive index and optical absorption", "method": {"name": "r²SCAN+rVV10 by independent particles, moved to HSE06's gap, without excitons, local fields, phonons or spin–orbit coupling", "program": "dft", "known_error": "We have no test on magnets, and in our tests on 54 other crystals with direct gaps over 1.2 eV, it missed the refractive index measured below the gap by 3% on average."}, "notes": ["In a magnet one shift for all transitions is crude, and those within an ion's own shell, which colour many such crystals, are missing. Its magnetic order, with its orbitals, has less symmetry than the given structure, and so adds to any difference between polarisations. Domains, or warmth, would average that part out.", "The onsets share the error of HSE06's gap. In our one test on a magnet of a 4d or 5d metal HSE06's gap was about 2 eV wider than the measured one, and in 44 magnetic insulators of 3d metals it missed by 0.7 eV on average.", "The remaining notes are on the crystal's structure and ground state.", "Without a U, the gap in r²SCAN+rVV10 of a compound with moments on an open d shell can be several times too narrow.", "r²SCAN+rVV10 can choose the wrong magnetic order, or give one to a crystal that really has none."], "caution": "Some of these results are doubtful; see the notes after them.", "structure": {"cell": {"a": 10.409}, "sites": [["Rb", "8c", 0.25, 0.25, 0.25], ["Tc", "4a", 0, 0, 0], ["Br", "24e", 0.242, 0, 0]], "relaxed_in": "r²SCAN+rVV10", "starting_structure": "a calculated one, made by putting other elements into a structure from the Materials Project or the Crystallography Open Database and relaxing it with the learned potential PET-OMat"}, "values": {"refractive_index_at_long_wavelengths": 2.06, "electronic_permittivity": 4.23, "refractive_index_at_589_nm": 2.21, "abbe_number": null, "onset_of_direct_absorption_at_1_per_μm_eV": 2.92, "onset_above_band_gap_eV": 0.33, "onset_of_direct_absorption_at_10_per_μm_eV": 3.0, "direct_absorption_at_589_nm_per_μm": 0, "efficiency_of_an_ideal_solar_cell_0.5_μm_thick_by_direct_absorption_percent": 6.1}, "ground_state": {"method": "r²SCAN+rVV10", "program": "dft", "energy_above_hull_meV_per_atom": 0, "magnetic_order": "antiferromagnetic"}, "notes_on_the_results": {"notes": ["Every transition is moved up by 0.81 eV, which makes the least direct gap 2.59 eV, as in HSE06. That is also its band gap.", "The transition across r²SCAN+rVV10's least direct gap is forbidden or nearly so: its Kane energy 2|p|²/m is under 0.01 eV. The first transition at that point whose mean Kane energy is 1 eV or more lies 0.63 eV higher.", "Direct absorption that is under 1 per μm, but can still matter in a thick piece, begins at the least direct gap of 2.59 eV.", "Some polarisation reaches 1 per μm at 2.86 eV, and at 2.95 eV all of them do, a spread of 0.08 eV.", "Up to 10 eV, the mean ε₂, smoothed by 0.1 eV, has 6 peaks, of which the lowest in energy and the most prominent are 3.8 at 3.3 eV, 4.2 at 4.2 eV, 3.7 at 5.9 eV and 4.9 at 9.3 eV.", "The mean index rises by 0.1841 from 656 to 486 nm, for an Abbe number of 6.6, which doesn't count, since the crystal absorbs at or near those wavelengths.", "Sunlight (AM1.5G) offers 5.2 mA/cm² above the band gap of 2.59 eV, of which a film 500 nm thick on a mirror, with no reflection at its front, absorbs 2.9. With only the radiative loss of a perfect absorber with that gap, a film's efficiency would be 6.1%.", "The order of its spins splits polarisations that the given structure makes alike, so the spread of the onsets is unsure, and the birefringence may owe something to that order."]}, "run_times": {"this_property": ["HSE06 single point with band energies (18 atoms, 18 k-points, bands at 6 k-points, spin-polarised): 38 s on 16 vCPUs (AMD EPYC).", "r²SCAN+rVV10 single point with independent-particle optics (18 atoms, 64 k-points, 183 bands, k·p interpolation between the k-points, spin-polarised): 1.8 min on 16 vCPUs (Intel Xeon).", "r²SCAN+rVV10 single point with independent-particle optics (18 atoms, 64 k-points, 1 k-point for the optics, 45 empty bands, spin-polarised): 33 s on 16 vCPUs (Intel Xeon).", "Together these used 47 vCPU-minutes."]}}